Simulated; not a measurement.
{"formula": "Ba2AlTaO6", "space_group": "Fm-3m", "property": "Seebeck coefficient against doping and temperature", "of": {"carriers": "holes"}, "method": {"name": "Boltzmann equation at a constant relaxation time, on HSE06's bands with spin–orbit coupling, as our own script fitted them to its levels and r²SCAN's", "program": "The DFT code and BoltzTraP2 26.3.1", "known_error": "In our only tests with gaps over 1 eV in r²SCAN, on three oxides and TiCoSb, whose gaps reach 2.2 eV, it fell short of all 14 measured coefficients, typically by a third."}, "notes": ["BoltzTraP2 interpolated the bands from 66 k-points that symmetry leaves distinct, and misses further points near the edges by about 1 meV.", "Each mass is that of one parabolic band with as many holes and the same conductivity or Seebeck coefficient.", "While one sign of carrier conducts, the coefficient depends on how the relaxation time changes with energy, and not on its length. The second set of values has scattering in proportion to the density of states, which in doped crystals missed measurements by more, nearly always falling short, and sometimes had the wrong sign.", "Doping only moves the Fermi level in the static crystal's bands, which is crude at 10²¹ per cm³. Phonon drag and polarons are left out, and whether the crystal can be so doped or so heated isn't calculated.", "The remaining notes are on the crystal's structure and ground state.", "In a wide-gap oxide of Ti, V, Nb, Ta, Mo or W, the gap in r²SCAN is typically 0 to 15% below the measured edge of absorption, by our tests.", "With spin–orbit coupling a gap in r²SCAN is usually too narrow, so it needn't be nearer the real one than the gap without."], "caution": "Some of these results are doubtful; see the notes after them.", "structure": {"cell": {"a": 7.974}, "sites": [["Ba", "8c", 0.25, 0.25, 0.25], ["Al", "4a", 0, 0, 0], ["Ta", "4b", 0.5, 0.5, 0.5], ["O", "24e", 0.2479, 0, 0]], "relaxed_in": "r²SCAN", "starting_structure": "a calculated one from the Alexandria database"}, "values": {"net_doping_per_cm3": [1e+18, 1e+19, 1e+20, 1e+21], "seebeck_coefficient_microvolt_per_K": {"300 K": [736, 538, 341, 159], "600 K": [817, 619, 421, 226], "900 K": [857, 658, 460, 263]}, "seebeck_coefficient_with_scattering_by_density_of_states_microvolt_per_K": {"300 K": [666, 469, 277, 126], "600 K": [778, 580, 383, 196], "900 K": [824, 626, 428, 233]}, "conductivity_over_relaxation_time_1e18_per_ohm_m_s": {"300 K": [0.015, 0.15, 1.5, 14], "600 K": [0.014, 0.14, 1.4, 14], "900 K": [0.013, 0.13, 1.3, 13]}, "fermi_level_below_the_valence_band_top_eV": {"300 K": [-0.15, -0.09, -0.03, 0.05], "600 K": [-0.36, -0.24, -0.12, 0.01], "900 K": [-0.59, -0.41, -0.23, -0.04]}, "conductivity_mass_in_electron_masses": {"300 K": [1.9, 1.9, 1.9, 2.0], "600 K": [2.0, 2.0, 2.0, 2.0], "900 K": [2.1, 2.1, 2.2, 2.2]}, "seebeck_mass_in_electron_masses": {"300 K": [6.5, 6.5, 6.6, 6.6], "600 K": [6.1, 6.1, 6.1, 6.0], "900 K": [5.5, 5.6, 5.5, 5.4]}, "highest_power_factor_over_relaxation_time_1e10_W_per_m_K2_s": {"300 K": 36, "600 K": 71, "900 K": 89}, "doping_at_that_power_factor_per_cm3": {"300 K": 1e+21, "600 K": 1e+21, "900 K": 1e+21}, "seebeck_coefficient_at_that_power_factor_microvolt_per_K": {"300 K": 159, "600 K": 226, "900 K": 263}, "gap_of_these_bands_eV": 5.08}, "ground_state": {"method": "r²SCAN", "program": "dft", "energy_above_hull_meV_per_atom": 0, "magnetic_order": "none"}, "notes_on_the_results": {"notes": ["The bands are r²SCAN's, corrected by a fit to HSE06's own levels at 39 k-points. Near the edges the fit misses a point that is left out of it by about 1 meV, on average.", "The bands have a gap of 5.08 eV, against a gap of 4.03 eV in r²SCAN with spin–orbit coupling.", "Within 0.3 eV of their top, the valence bands have maxima at Γ (one valley, shared by 2 bands), at Γ (one valley, 0.02 eV lower) and at Γ (one valley, shared by 2 bands, 0.14 eV lower).", "The highest power factor is sought among the dopings of 10¹⁷ to 10²¹ per cm³ that give the coefficient the carriers' own sign, and leave the Fermi level within 0.5 eV of the gap. At 300, 600 and 900 K it is still rising at one of those limits."]}, "run_times": {"this_property": ["r²SCAN+SOC single point with band energies, 4 runs (10 atoms, 4×4×4 k-mesh): from 8 s (bands at 2 k-points) to 20 s (bands at 20 k-points) on 4 vCPUs (AMD EPYC), summing to 51 s.", "r²SCAN+SOC single point with band energies (10 atoms, 4×4×4 k-mesh, bands at 59 k-points): 11 s on 16 vCPUs (AMD EPYC).", "Gaussian-process model of a hybrid's correction to the bands, 3 runs: 1 to 2 s each on 4 vCPUs (AMD EPYC), summing to 4 s.", "HSE06+SOC single point with band energies, 2 runs (10 atoms, 4×4×4 k-mesh, light settings): 47 s (bands at 13 k-points) and 55 s (bands at 18 k-points) on 16 vCPUs (AMD EPYC).", "BoltzTraP2, band interpolation and Boltzmann transport (10 atoms, 10 bands, 66 irreducible k-points): 6 s on 4 vCPUs (AMD EPYC).", "BoltzTraP2, band interpolation and search for valleys (10 atoms, 10 bands, 66 irreducible k-points): 3 s on 4 vCPUs (AMD EPYC).", "Together these used 34 vCPU-minutes."]}}